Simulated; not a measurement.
{"fragment": "Mo((CH3)3CN)2Cl2", "formula": "MoC8H18N2Cl2", "covered_by": "H*, 20 in the cell, or 11.4 a nm²", "face": "Mo(110)", "about": "Part of a network of reactions for the thermal atomic layer deposition of Mo on itself. The slab was cut from the crystal at rev-vdW-DF2's lattice (a = 3.149 Å), and is 6.7 Å thick, with its lowest 50% of atoms held. In rev-vdW-DF2's tests of this slab with Cl, CO and an adatom, a finer k-mesh than the energies' moved an energy of adsorption by up to 0.03 eV (1.5%), a wider cell (where the site was the same) by 0.02 eV (0.8%), and more held layers by 0.02 eV (0.9%), where the percentages are of those energies' mean size. ", "method": "Plane-wave PAW DFT in our DFT code. rev-vdW-DF2 made the structures and vibrations, from starts that learned potentials proposed, and r²SCAN+rVV10, optB88-vdW and RPBE are single points on those structures. optB88-vdW is close kin to rev-vdW-DF2, so their agreement shows little. RPBE has no dispersion, so it binds large fragments too weakly, to the slab and to each other. A star marks what is adsorbed. Energies are electronic, with no zero-point energy unless they say so. PET-MAD ran with D3 dispersion. The slab is Mo100, with its lowest 50 atoms held, in a cell of 1.75 nm² by 25 Å, with a dipole correction. Its k-mesh is 2×2 shifted for structures and 3×3 for energies, which are extrapolated from a Gaussian smearing of 0.2 eV. Each energy had a search for lower electronic states. rev-vdW-DF2's also tested for a magnet, and the other methods have spin only where it found one. In a bond or a structure the slab's atoms are marked (s) and the layer's (l), and z is from the slab's highest atom under the layer alone. Atoms count as bonded within 1.22 times the sum of their covalent radii plus 0.1 Å, and hollows of different stacking aren't told apart. Wavenumbers are with the slab held still, so by the reduced mass the stretch of a bond to one of its atoms is too low, by up to about half where that atom is much the lighter. The layer is held still too, so the stretch of a heavy atom's bond to one of its light atoms can be several times too low. The layer's copies are spectators, and whatever the equation names is added to them. Every structure has that same count, which stay whole on the slab but are arranged anew, and its energy is taken against the layer alone, as its own search arranged it, which needn't be the lowest way. What is added can squeeze the spectators into the rest of a small cell, which can cost more than on a wide face at this coverage. Only a metal atom that is added, bare or in a complex, may bond to spectators, and not if one of its ligands is their like. Any other bond to one counts as another species, and so as another step. Whether such a layer would form, or last at a process's temperature, isn't tested here.", "the_layer_alone_in_rev-vdW-DF2": {"copies_by_their_bonds": {"H to 3 Mo": 20}}, "known_errors": ["Against 9 binding energies of H, O and small molecules on Ru, Rh and Ir, derived from measurements, the mean absolute error was 0.33 eV (29% of the mean size) in rev-vdW-DF2, 0.49 (43%) in r²SCAN+rVV10, 0.33 (29%) in optB88-vdW and 0.29 (25%) in RPBE. In rev-vdW-DF2, all of them were too strong. RPBE's error is mostly that of NH₃ and two alkanes, which it binds too weakly or not at all. In rev-vdW-DF2, 7 differences between them of over 0.2 eV (0.61 on average) were 25% off, and 100% had the right sign. So rev-vdW-DF2 missed our pass mark (0.2 eV and 25%, with differences under 50% off and 85% right in sign). Trends between faces are barely tested. No measured case had a halogen, a precursor or a large ligand, or was on Mo or a compound.", "In all 26 whole reactions that were checked against tabulated enthalpies (of metal halides, carbonyls and RuO₄), all four methods put the way from the gaseous precursor to the film too far uphill, by a mean 1.6 to 1.9 eV a molecule (47% to 57% of the mean size). Their spread doesn't show this error, and how it's shared among the steps is unknown.", "That check is of clean faces. Among spectators only two values were checked, water's binding among O on Ru and CO's barrier to burning among O on Rh (with 0.44 of a layer, against the measured 0.5), and the mean absolute error was 0.18 eV (20% of the mean size) in rev-vdW-DF2, 0.33 (37%) in r²SCAN+rVV10, 0.18 (21%) in optB88-vdW and 0.27 (30%) in RPBE. These are too few for a pass.", "A lower arrangement may exist. A fragment that is no step's reactant has seldom had such a start.", "Of 161 random states and tops on covered faces, a search twice as long from another seed found one lower by over 0.1 eV for 29 (18%), by 1.12 eV at most, and only a higher one for 25. It found one for 1 of the 2 that had none.", "In 14 random cases with no spin in the narrower cells, VASP's r²SCAN+rVV10 gave the saddles' heights over their two ends within 0.008 eV of this program's on average (1.0% of their mean size), and 0.04 eV at worst."], "search": "The learned potential PET-MAD relaxed 56 starts, and then 32 changes to the lowest. The starts brought the free molecule down onto the layer or into a hole in it, or took its poses from the clean face, so a lower form may lie behind a barrier. One more had DFT's state on the clean face, held while the spectators settled. Some were set aside, as it broke up (2 starts). Another learned potential relaxed the lowest again. DFT relaxed 5 of the proposed structures.", "reaction": "Mo((CH3)3CN)2Cl2(g) → Mo((CH3)3CN)2Cl2*", "its_energy_eV": {"covered": {"rev-vdW-DF2": -4.23, "r²SCAN+rVV10": -4.81, "optB88-vdW": -4.25, "RPBE": -0.88, "range": "3.93 eV, 111% of their mean size (0.58 eV without RPBE)", "signs": "agree"}, "clean": {"rev-vdW-DF2": -5.53, "r²SCAN+rVV10": -6.12, "optB88-vdW": -5.54, "RPBE": -2.32}}, "rise_from_the_clean_face_eV": {"rev-vdW-DF2": 1.3, "r²SCAN+rVV10": 1.31, "optB88-vdW": 1.29, "RPBE": 1.44, "range": "0.15 eV, 11% of their mean size (0.02 eV without RPBE)", "signs": "agree"}, "entrance": "PET-MAD pressed the molecule through the layer onto the slab and lifted it off in several ways, and DFT relaxed only the highest point of the lowest one or two, with the height of its centre held and springs that keep its bonds from stretching far, which can raise it. A point whose layer then moved by over 0.8 Å is passed over, so the easiest way in may be lower. It lay 3.2 Å from the slab, and at -0.63 eV against the free molecule in rev-vdW-DF2. So no clear barrier over the gas was seen, but the potential may hide one further in.", "in_rev-vdW-DF2": {"bonded": "Mo to 3 Mo; N to 1 Mo (×2); Cl to 3 Mo (×2)", "bonded_on_the_clean_face": "Mo to 3 Mo; N to 1 Mo (×2); Cl to 3 Mo (×2)", "bonds_to_the_slab_Å": {"Mo1–Mo(s)": [2.61, 2.65, 2.65], "N15–Mo(s)": [2.01], "N29–Mo(s)": [2.01], "Cl30–Mo(s)": [2.58, 2.75, 2.94], "Cl31–Mo(s)": [2.6, 2.71, 2.96]}, "own_bonds_Å": {"C2–C6": 1.53, "C6–C7": 1.54, "C6–C11": 1.54, "Mo1–N15": 1.93, "C6–N15": 1.48, "C16–C20": 1.54, "C20–C21": 1.54, "C20–C25": 1.53, "Mo1–N29": 1.93, "C20–N29": 1.48, "Mo1–Cl30": 2.72, "Mo1–Cl31": 2.69}, "bader_charge_e": -1.58, "bader_charges_e": {"Mo1": 1.1, "C2": 0.02, "C6": 0.35, "C7": 0.01, "C11": 0.02, "N15": -1.1, "C16": 0.01, "C20": 0.35, "C21": 0.02, "C25": 0.02, "N29": -1.09, "Cl30": -0.6, "Cl31": -0.6}, "work_function_eV": {"the_layer_alone": 4.84, "with_it": 4.02}, "wavenumbers_cm-1": "53 67 75 82 98 105 118 127 136 146 164 175 181 190 196 199 207 214 220 231 252 269 278 283 286 310 319 371 375 395 399 492 496 504 524 611 656 773 775 888 893 896 900 919 925 946 953 993 996 1004 1007 1148 1156 1187 1187 1195 1203 1331 1336 1338 1339 1364 1368 1410 1412 1414 1415 1419 1430 1433 1437 1444 1447 1453 1458 2919 2922 2924 2932 2933 2943 2986 2989 2991 2993 2996 3005 3006 3016 3018 3022 3042 3051", "to_the_nearest_spectators_Å": ["H4–H(l) 2.04", "H22–H(l) 2.23", "H26–H(l) 2.24"], "structure_Å": "Mo1 0.00 0.00 2.14; C2 -0.43 -4.12 3.34; H3 -1.47 -4.09 2.97; H4 0.17 -4.75 2.66; H5 -0.42 -4.62 4.32; C6 0.17 -2.73 3.48; C7 -0.63 -1.99 4.57; H8 -0.46 -2.46 5.55; H9 -0.33 -0.93 4.67; H10 -1.70 -2.01 4.35; C11 1.65 -2.88 3.85; H12 2.14 -1.90 3.97; H13 2.18 -3.43 3.06; H14 1.75 -3.43 4.80; N15 0.09 -1.93 2.23; C16 1.70 0.87 4.72; H17 0.68 1.31 4.66; H18 2.18 1.30 5.61; H19 1.61 -0.21 4.88; C20 2.52 1.20 3.47; C21 2.73 2.72 3.45; H22 3.40 3.03 2.64; H23 1.78 3.27 3.34; H24 3.20 3.03 4.40; C25 3.88 0.50 3.53; H26 4.52 0.82 2.69; H27 4.40 0.77 4.47; H28 3.78 -0.59 3.49; N29 1.78 0.73 2.27; Cl30 -0.76 2.62 2.15; Cl31 -2.68 -0.20 2.15; Mo(s) -1.06 0.77 -0.13; Mo(s) -0.15 -1.85 0.24; Mo(s) 1.69 0.79 0.25; Mo(s) -1.99 3.35 0.01; Mo(s) 0.73 3.35 -0.04; Mo(s) -3.81 0.76 0.01; Mo(s) -2.89 -1.82 -0.02; H(l) -0.73 -5.38 0.94; H(l) 4.81 2.47 1.00; H(l) 5.67 -0.13 1.03"}, "doubts": ["Some of these results are doubtful; see the notes after them."], "notes_on_the_results": {"doubts": ["In rev-vdW-DF2 1 of 5 starts of Mo((CH3)3CN)2Cl2* on the clean face didn't stay as they were. The lowest of those became Mo((CH3)3CN)2Cl* + Cl*, 0.01 eV below the given state, which may be short-lived.", "On PET-MAD 58 of 112 starts of Mo((CH3)3CN)2Cl2* on the clean face broke up, so it may split as it lands. Its state is only the lowest that stayed whole."]}, "run_times": ["a search for a fragment's layers with the learned potential PET-MAD (142 atoms): 2,122 s on 16 vCPUs (AMD EPYC).", "anneals by molecular dynamics, and relaxations with a learned potential, and not DFT (120 atoms): 104 s on one shared H100.", "relaxations with a learned potential, and not DFT, 2 runs (120 to 151 atoms): 1 to 2 s each on one shared H100.", "rev-vdW-DF2 relaxation of a slab in our DFT code, 9 runs (120 to 151 atoms): 72 to 1,839 s each on 16 vCPUs (AMD EPYC, Intel Xeon).", "rev-vdW-DF2 single point on a slab in our DFT code, with a search for lower electronic states, 5 runs (120 atoms): 46 to 734 s each on 16 vCPUs (AMD EPYC).", "a search for a fragment's poses with the learned potential PET-MAD (131 atoms): 2,173 s on 16 vCPUs (AMD EPYC).", "a search for a fragment's poses among spectators with the learned potential PET-MAD (151 atoms): 1,327 s on 16 vCPUs (Intel Xeon).", "a search for spectators' places around a held fragment with the learned potential PET-MAD (151 atoms): 224 s on 16 vCPUs (Intel Xeon).", "r²SCAN+rVV10 single point on a slab in our DFT code, with a search for lower electronic states, 4 runs (120 to 151 atoms): 262 to 533 s each on 16 vCPUs (AMD EPYC, Intel Xeon).", "optB88-vdW single point on a slab in our DFT code, with a search for lower electronic states, 4 runs (120 to 151 atoms): 72 to 178 s each on 16 vCPUs (AMD EPYC, Intel Xeon).", "RPBE single point on a slab in our DFT code, with a search for lower electronic states, 4 runs (120 to 151 atoms): 77 to 234 s each on 16 vCPUs (AMD EPYC, Intel Xeon).", "a run of our DFT code that needed more memory, 3 runs (151 atoms): 268 to 620 s each on 16 vCPUs (AMD EPYC, Intel Xeon).", "rev-vdW-DF2 single point on a slab in our DFT code, with a search for lower electronic states, 3 runs (151 atoms): 280 to 536 s each on 32 vCPUs (AMD EPYC).", "rev-vdW-DF2 force constants of an adsorbate by finite differences in our DFT code, 6 runs (151 atoms): 1,031 to 3,868 s each on 16 vCPUs (AMD EPYC, Intel Xeon).", "rev-vdW-DF2 relaxation with a molecule's height held in our DFT code, with the learned potential PET-MAD choosing the steps, 2 runs (151 atoms): 471 to 822 s each on 16 vCPUs (AMD EPYC, Intel Xeon)."]}